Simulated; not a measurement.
{"material": "LaSi₂ on Ga₂AsSb(001)", "family": "semiconductors under one contact", "design": {"semiconductor": "Ga2AsSb", "face": "(001)", "contact": "LaSi2"}, "name": "LaSi₂ on Ga₂AsSb(001)", "semiconductor": "Ga2AsSb", "semiconductor_face": "(001)", "contact": "LaSi2", "contact_structure": "ThSi₂ type", "contact_space_group": "I4_1/amd", "spin": "none, so any magnetic order is left out", "terminating_element": null, "segregated_element": null, "method": "Periodic cells of alternating semiconductor and contact, each with two interfaces and its own orientation of the contact, which takes the strain. The learned potential PET-MAD chose each cell's endings and arrangement. Our DFT code then relaxed all but the semiconductor's middle in r²SCAN (PAW, 480 eV). A barrier joins r²SCAN's Fermi level to the bulk's HSE06 band edges through the electrostatic potential in that middle, with spin–orbit coupling in the valence edge. It and the interface energy are means of the cell's two interfaces. The interface energy is against the bulk semiconductor and the strained contact, whose strain energy is the learned potential's, at the chemical potentials given, which are in the middle of any range that is left free, and against the pure element for any added atoms. That with no reservoir has each cell at the potentials that favour it least, of those that the two crystals allow with the difference between the two mixed elements held as given. A relaxation has settled once its forces are under 0.12 eV/Å and the next step promises under 0.03 eV, or once they are under 0.35 eV/Å and two steps have gained under 0.03 eV.", "check_against_measurements": {"summary": "The calculated electron barriers were compared with 84 published values, for cleanly laid metals and a few silicides on 16 semiconductors, and their difference between two semiconductors under one contact was 0.42 eV off (root mean square), or 0.38 eV without two partly finished cases. Diamond, SiC, GaN and ZnO were then set aside, as their barriers had been 0.6 to 1.2 eV off in separate checks of changing the contact, and on the other eleven it was 0.30 eV off, against 0.58 eV for predicting none, with barriers that were 0.16 eV too low on average, and nearly 0.4 eV on ZnS, ZnTe and CdTe. The difference between two contacts on one III–V crystal was worse than predicting none, and so was that between two nitrides or other such compounds on Si or Ge. On Ge, counting a later comparison, six of the seven contacts that were calculated under 0.35 eV measure 0.49 to 0.60. The ordered alloys, InAs, GaSb, AlSb, AlP, BP, BAs, BeTe, CdSe, the polar faces of CdS, compound contacts on any of these but Si and Ge, hole barriers, interface energies and the effect of changing the face are unchecked.", "properties": {"electron barrier": {"bar": "missed, with an error in a change of 0.42 eV, against a bar of 0.40 and 1.50 for predicting no change, once two partly finished cases are counted", "least_change_taken_as_resolved": "0.45 eV"}}, "failed": {"a barrier's change between two contacts on one III–V crystal": "an error in a change of 0.22 eV, against a bar of 0.40 and 0.17 for predicting no change", "a barrier's change between two nitrides or other such compounds on Si or Ge": "an error in a change of 0.36 eV, against a bar of 0.40 and 0.26 for predicting no change"}}, "notes": ["arsenic's chemical potential is against its layers as r²SCAN relaxed them, which lie much further apart than in grey arsenic", "every interface is clean and at 0 K; the search lets the outer 3 to 4 Å of each crystal mix, which for a reactive metal can take up most or all of the contact, as that may be only 11 Å thick", "the search is short and can miss the lowest arrangement, and the barriers have no image lowering or band bending", "the k-mesh is shifted to leave out the zone's centre, so states at a band's very edge aren't sampled; a negative barrier means that the Fermi level lies in the band, and its size is rough", "VASP supplied the band edges' small steps from the k-mesh to the true extrema, and the spin–orbit shift", "the two mixed elements' chemical potentials differ as the energies of formation of GaAs and GaSb do, or as nearly as the contact allows", "Ga₂AsSb is an ordered crystal, which stands for the alloy with equal parts", "a parent compound's calculated gap is 0.2 to 0.4 eV too narrow, so this crystal's is probably narrower than the real alloy's"], "caution": "Some of these results are doubtful; see the notes after them.", "electron_barrier_eV": -0.0, "hole_barrier_eV": 0.42, "hse06_band_gap_eV": 0.41, "interface_energy_J_per_m2": -0.28, "interface_energy_with_no_reservoir_J_per_m2": 0.58, "values_are": "means over the cells", "cells_without_a_result": 0, "barrier_standard_error_eV": 0.15, "barrier_standard_error_is": "from these cells' scatter", "chemical_potentials_against_the_elements_eV": {"Ga": -0.2, "As": -0.63, "Sb": -0.2, "La": -1.06, "Si": -0.53}, "cells": [{"contact_face": "(001)", "contact_strains_percent": [-4.6, -4.6], "area_angstrom2": 69.7, "formula": "As20Ga36La26Sb20Si40", "electron_barrier_eV": 0.15, "hole_barrier_eV": 0.27, "interface_energy_J_per_m2": -0.42, "rough_electron_barriers_at_the_semiconductors_upper_and_lower_faces_from_the_field_in_its_middle_eV": [0.21, 0.08], "k_mesh": [4, 4, 1], "largest_force_eV_per_angstrom": 0.063, "relaxation_settled": true, "thickest_mixed_layer_angstrom": 2.4, "contact_atoms": 66, "contact_atoms_over_3.6_angstrom_from_the_semiconductors": 48, "structure_from_the_learned_potential": {"lattice_angstrom": [[8.351, 0.0, 0.0], [0.0, 8.351, 0.0], [-4.195, 4.16, 48.643]], "species": ["Si", "Si", "Si", "Si", "Si", "Si", "Si", "Si", "La", "La", "La", "La", "As", "As", "As", "As", "Ga", "Ga", "Ga", "Ga", "La", "La", "Sb", "Sb", "Sb", "Sb", "Ga", "Ga", "Ga", "Ga", "As", "As", "As", "As", "Ga", "Ga", "Ga", "Ga", "Sb", "Sb", "Sb", "Sb", "Ga", "Ga", "Ga", "Ga", "As", "As", "As", "As", "Ga", "Ga", "Ga", "Ga", "Sb", "Sb", "Sb", "Sb", "Ga", "Ga", "Ga", "Ga", "As", "As", "As", "As", "Ga", "Ga", "Ga", "Ga", "Sb", "Sb", "Sb", "Sb", "Ga", "Ga", "Ga", "Ga", "As", "As", "As", "As", "Ga", "Ga", "Ga", "Ga", "Sb", "Sb", "Sb", "Sb", "La", "La", "La", "La", "Si", "Si", "Si", "Si", "Si", "Si", "Si", "Si", "La", "La", "La", "La", "Si", "Si", "Si", "Si", "Si", "Si", "Si", "Si", "La", "La", "La", "La", "Si", "Si", "Si", "Si", "Si", "Si", "Si", "Si", "La", "La", "La", "La", "Si", "Si", "Si", "Si", "Si", "Si", "Si", "Si", "La", "La", "La", "La"], "cartesian_positions_angstrom": [[4.194, 6.284, -17.705], [8.366, 6.284, -17.705], [4.191, 2.109, -17.705], [8.369, 2.109, -17.705], [4.153, 0.02, -16.566], [8.329, 4.196, -16.566], [4.227, 4.196, -16.567], [0.052, 0.02, -16.567], [6.277, 2.078, -15.249], [2.102, 6.254, -15.249], [6.276, 6.325, -15.244], [2.1, 2.149, -15.244], [4.164, 0.029, -14.194], [8.34, 4.204, -14.194], [0.032, 0.027, -14.197], [4.208, 4.203, -14.197], [6.267, 1.212, -12.056], [2.091, 5.388, -12.056], [2.086, 2.966, -12.039], [6.262, 7.141, -12.038], [6.264, 4.179, -11.777], [2.089, 0.004, -11.776], [0.005, 6.268, -10.321], [4.173, 6.267, -10.318], [4.18, 2.093, -10.321], [8.349, 2.092, -10.318], [8.341, 8.355, -8.664], [4.192, 8.358, -8.662], [0.017, 4.182, -8.662], [4.164, 4.18, -8.663], [6.266, 8.356, -7.283], [6.265, 4.181, -7.289], [2.09, 0.005, -7.29], [2.091, 4.18, -7.283], [6.263, 6.265, -5.905], [6.263, 2.097, -5.905], [2.088, 6.273, -5.905], [2.088, 2.089, -5.905], [8.351, 6.264, -4.326], [0.0, 2.088, -4.326], [4.176, 6.264, -4.326], [4.176, 2.088, -4.326], [0.0, 0.0, -2.748], [0.0, 4.176, -2.748], [4.176, 0.0, -2.748], [4.176, 4.176, -2.748], [6.264, 8.351, -1.374], [6.264, 4.176, -1.374], [2.088, 0.0, -1.374], [2.088, 4.176, -1.374], [6.264, 6.264, 0.0], [6.264, 2.088, 0.0], [2.088, 6.264, 0.0], [2.088, 2.088, 0.0], [8.351, 6.264, 1.579], [0.0, 2.088, 1.579], [4.176, 6.264, 1.579], [4.176, 2.088, 1.579], [0.0, 0.0, 3.158], [0.0, 4.176, 3.158], [4.176, 0.0, 3.158], [4.176, 4.176, 3.158], [6.264, 8.351, 4.531], [6.264, 4.176, 4.531], [2.088, 0.0, 4.531], [2.088, 4.176, 4.531], [6.262, 6.264, 5.907], [6.262, 2.088, 5.907], [2.086, 6.264, 5.908], [2.086, 2.088, 5.908], [4.175, 2.085, 7.492], [4.175, 6.26, 7.492], [-0.002, 6.26, 7.492], [-0.002, 2.085, 7.492], [4.176, -0.002, 9.072], [0.0, 4.173, 9.073], [4.176, 4.173, 9.073], [0.001, -0.002, 9.072], [6.264, -0.004, 10.45], [6.264, 4.172, 10.45], [2.088, -0.003, 10.451], [2.088, 4.172, 10.451], [6.264, 2.084, 11.816], [6.264, 6.26, 11.817], [2.088, 2.085, 11.817], [2.089, 6.261, 11.817], [0.001, 2.088, 13.512], [4.177, 2.088, 13.512], [4.177, 6.264, 13.512], [0.001, 6.264, 13.512], [2.087, 4.175, 15.294], [6.262, 4.175, 15.294], [2.087, -0.0, 15.294], [6.262, -0.0, 15.294], [4.172, 6.259, 16.565], [-0.003, 2.084, 16.566], [4.172, 2.084, 16.566], [-0.003, 6.259, 16.566], [4.174, 4.171, 17.76], [4.174, -0.004, 17.76], [-0.002, -0.004, 17.76], [-0.002, 4.171, 17.76], [6.258, 6.26, 18.952], [6.258, 2.084, 18.952], [2.082, 6.26, 18.952], [2.082, 2.084, 18.952], [8.345, -0.005, 20.167], [8.345, 4.171, 20.167], [4.17, -0.005, 20.167], [4.17, 4.171, 20.167], [6.257, 0.0, 21.361], [6.257, 4.176, 21.361], [2.082, 0.0, 21.361], [2.082, 4.176, 21.361], [-0.003, 2.088, 22.559], [-0.003, 6.263, 22.559], [4.172, 2.088, 22.559], [4.172, 6.263, 22.559], [6.26, -0.001, 23.757], [6.26, 4.174, 23.756], [2.085, -0.001, 23.756], [2.084, 4.174, 23.757], [6.261, 2.087, 24.951], [6.261, 6.263, 24.951], [2.086, 2.088, 24.951], [2.086, 6.263, 24.951], [4.169, 0.003, 26.149], [4.17, 4.179, 26.149], [8.346, 0.003, 26.149], [8.344, 4.179, 26.149], [6.256, 2.085, 27.347], [6.256, 6.272, 27.347], [2.08, 2.096, 27.347], [2.08, 6.261, 27.347], [4.168, 2.096, 28.543], [4.168, 6.272, 28.543], [8.344, 2.096, 28.543], [8.344, 6.272, 28.543], [6.259, 4.183, 29.713], [6.258, 0.008, 29.738], [2.083, 4.183, 29.738], [2.083, 0.007, 29.713]]}, "structure_relaxed_in_r2scan": {"lattice_angstrom": [[8.351, 0.0, 0.0], [0.0, 8.351, 0.0], [-4.195, 4.169, 48.691]], "species": ["Si", "Si", "Si", "Si", "Si", "Si", "Si", "Si", "La", "La", "La", "La", "As", "As", "As", "As", "Ga", "Ga", "Ga", "Ga", "La", "La", "Sb", "Sb", "Sb", "Sb", "Ga", "Ga", "Ga", "Ga", "As", "As", "As", "As", "Ga", "Ga", "Ga", "Ga", "Sb", "Sb", "Sb", "Sb", "Ga", "Ga", "Ga", "Ga", "As", "As", "As", "As", "Ga", "Ga", "Ga", "Ga", "Sb", "Sb", "Sb", "Sb", "Ga", "Ga", "Ga", "Ga", "As", "As", "As", "As", "Ga", "Ga", "Ga", "Ga", "Sb", "Sb", "Sb", "Sb", "Ga", "Ga", "Ga", "Ga", "As", "As", "As", "As", "Ga", "Ga", "Ga", "Ga", "Sb", "Sb", "Sb", "Sb", "La", "La", "La", "La", "Si", "Si", "Si", "Si", "Si", "Si", "Si", "Si", "La", "La", "La", "La", "Si", "Si", "Si", "Si", "Si", "Si", "Si", "Si", "La", "La", "La", "La", "Si", "Si", "Si", "Si", "Si", "Si", "Si", "Si", "La", "La", "La", "La", "Si", "Si", "Si", "Si", "Si", "Si", "Si", "Si", "La", "La", "La", "La"], "cartesian_positions_angstrom": [[4.187, 6.274, -17.682], [8.362, 6.274, -17.682], [4.186, 2.098, -17.682], [8.363, 2.098, -17.682], [4.143, 0.011, -16.585], [8.319, 4.186, -16.585], [4.231, 4.186, -16.585], [0.055, 0.011, -16.585], [6.274, 2.061, -15.244], [2.099, 6.237, -15.244], [6.274, 6.312, -15.242], [2.099, 2.136, -15.242], [4.174, 0.012, -14.231], [8.349, 4.187, -14.231], [0.023, 0.012, -14.232], [4.199, 4.187, -14.232], [6.271, 1.22, -12.052], [2.095, 5.396, -12.052], [2.095, 2.962, -12.046], [6.271, 7.138, -12.046], [6.272, 4.18, -11.839], [2.097, 0.004, -11.839], [0.008, 6.266, -10.317], [4.182, 6.266, -10.317], [4.184, 2.091, -10.317], [8.358, 2.09, -10.317], [8.344, 8.354, -8.676], [4.192, 8.354, -8.676], [0.017, 4.178, -8.676], [4.169, 4.178, -8.676], [6.268, 8.354, -7.291], [6.268, 4.178, -7.296], [2.092, 0.003, -7.296], [2.092, 4.178, -7.291], [6.264, 6.258, -5.912], [6.264, 2.098, -5.912], [2.088, 6.274, -5.912], [2.088, 2.082, -5.912], [8.351, 6.264, -4.326], [0.0, 2.088, -4.326], [4.176, 6.264, -4.326], [4.176, 2.088, -4.326], [0.0, 0.0, -2.748], [0.0, 4.176, -2.748], [4.176, 0.0, -2.748], [4.176, 4.176, -2.748], [6.264, 8.351, -1.374], [6.264, 4.176, -1.374], [2.088, 0.0, -1.374], [2.088, 4.176, -1.374], [6.264, 6.264, 0.0], [6.264, 2.088, 0.0], [2.088, 6.264, 0.0], [2.088, 2.088, 0.0], [8.351, 6.264, 1.579], [0.0, 2.088, 1.579], [4.176, 6.264, 1.579], [4.176, 2.088, 1.579], [0.0, 0.0, 3.158], [0.0, 4.176, 3.158], [4.176, 0.0, 3.158], [4.176, 4.176, 3.158], [6.264, 8.351, 4.531], [6.264, 4.176, 4.531], [2.088, 0.0, 4.531], [2.088, 4.176, 4.531], [6.263, 6.264, 5.906], [6.263, 2.088, 5.906], [2.087, 6.264, 5.906], [2.087, 2.088, 5.906], [4.175, 2.087, 7.482], [4.175, 6.263, 7.482], [-0.001, 6.263, 7.482], [-0.001, 2.087, 7.482], [4.174, -0.001, 9.061], [-0.002, 4.175, 9.061], [4.174, 4.175, 9.061], [-0.002, -0.001, 9.061], [6.262, -0.0, 10.424], [6.262, 4.175, 10.425], [2.086, -0.0, 10.425], [2.086, 4.175, 10.425], [6.26, 2.087, 11.798], [6.26, 6.263, 11.798], [2.085, 2.087, 11.798], [2.085, 6.263, 11.798], [-0.003, 2.087, 13.468], [4.172, 2.087, 13.468], [4.172, 6.263, 13.468], [-0.004, 6.263, 13.468], [2.082, 4.175, 15.242], [6.258, 4.175, 15.245], [2.082, -0.001, 15.245], [6.258, -0.001, 15.242], [4.17, 6.263, 16.539], [-0.006, 2.087, 16.539], [4.169, 2.087, 16.539], [-0.006, 6.263, 16.539], [4.168, 4.175, 17.754], [4.172, -0.001, 17.754], [-0.008, -0.001, 17.754], [-0.004, 4.175, 17.754], [6.257, 6.263, 18.955], [6.257, 2.087, 18.955], [2.081, 6.263, 18.955], [2.081, 2.087, 18.955], [8.346, -0.001, 20.16], [8.344, 4.175, 20.16], [4.168, -0.001, 20.16], [4.17, 4.175, 20.16], [6.257, 0.0, 21.424], [6.257, 4.176, 21.424], [2.081, 0.0, 21.424], [2.081, 4.176, 21.424], [-0.007, 2.088, 22.612], [-0.007, 6.264, 22.613], [4.168, 2.088, 22.612], [4.168, 6.264, 22.612], [6.256, 0.001, 23.806], [6.256, 4.177, 23.813], [2.081, 0.001, 23.813], [2.081, 4.177, 23.806], [6.256, 2.095, 25.041], [6.256, 6.259, 25.041], [2.08, 2.084, 25.041], [2.08, 6.27, 25.041], [4.166, 0.003, 26.251], [4.17, 4.178, 26.251], [8.346, 0.003, 26.251], [8.341, 4.178, 26.251], [6.256, 2.085, 27.403], [6.256, 6.272, 27.402], [2.08, 2.096, 27.402], [2.08, 6.261, 27.403], [4.167, 2.092, 28.658], [4.168, 6.267, 28.658], [8.343, 2.092, 28.658], [8.343, 6.267, 28.658], [6.255, 4.179, 29.812], [6.255, 0.004, 29.836], [2.08, 4.18, 29.836], [2.08, 0.004, 29.812]]}}, {"contact_face": "(001)", "contact_strains_percent": [-4.6, -4.6], "area_angstrom2": 87.2, "formula": "As21Ga40La28Sb25Si40", "electron_barrier_eV": -0.15, "hole_barrier_eV": 0.57, "interface_energy_J_per_m2": -0.14, "rough_electron_barriers_at_the_semiconductors_upper_and_lower_faces_from_the_field_in_its_middle_eV": [-0.23, -0.08], "k_mesh": [4, 4, 1], "largest_force_eV_per_angstrom": 0.104, "relaxation_settled": true, "thickest_mixed_layer_angstrom": 1.9, "contact_atoms": 68, "contact_atoms_over_3.6_angstrom_from_the_semiconductors": 53, "structure_from_the_learned_potential": {"lattice_angstrom": [[4.176, 8.351, 0.0], [-8.351, 4.176, 0.0], [-0.253, 0.005, 43.812]], "species": ["Si", "Si", "Si", "Si", "Si", "Si", "Si", "Si", "Si", "Si", "La", "La", "La", "La", "La", "As", "La", "Sb", "Sb", "Sb", "Sb", "Sb", "Ga", "Ga", "Ga", "Ga", "Ga", "As", "As", "As", "As", "As", "Ga", "Ga", "Ga", "Ga", "Ga", "Sb", "Sb", "Sb", "Sb", "Sb", "Ga", "Ga", "Ga", "Ga", "Ga", "As", "As", "As", "As", "As", "Ga", "Ga", "Ga", "Ga", "Ga", "Sb", "Sb", "Sb", "Sb", "Sb", "Ga", "Ga", "Ga", "Ga", "Ga", "As", "As", "As", "As", "As", "Ga", "Ga", "Ga", "Ga", "Ga", "Sb", "Sb", "Sb", "Sb", "Sb", "Ga", "Ga", "Ga", "Ga", "Ga", "As", "As", "As", "As", "As", "Ga", "Ga", "Ga", "Ga", "Ga", "La", "Sb", "Sb", "Sb", "La", "Sb", "Sb", "La", "La", "La", "La", "La", "Si", "Si", "Si", "Si", "Si", "Si", "Si", "Si", "Si", "Si", "La", "La", "La", "La", "La", "Si", "Si", "Si", "Si", "Si", "Si", "Si", "Si", "Si", "Si", "La", "La", "La", "La", "La", "Si", "Si", "Si", "Si", "Si", "Si", "Si", "Si", "Si", "Si", "La", "La", "La", "La", "La"], "cartesian_positions_angstrom": [[-1.734, 8.573, -15.496], [-5.191, 6.038, -15.4], [-4.264, 11.878, -15.394], [-2.558, 2.692, -15.394], [0.783, 5.131, -15.383], [-3.44, 7.299, -14.307], [-0.069, 9.797, -14.274], [2.482, 6.412, -14.188], [-6.862, 4.797, -14.129], [-0.966, 3.928, -14.002], [-0.404, 6.913, -13.274], [-3.988, 4.382, -13.204], [-2.925, 10.172, -13.054], [-1.426, 1.01, -12.966], [-6.33, 7.659, -12.906], [-2.951, 7.286, -11.917], [-1.867, 4.454, -10.603], [-0.143, 10.432, -10.661], [0.176, 2.047, -10.251], [-4.834, 6.264, -10.294], [-4.615, 10.462, -10.238], [0.82, 6.252, -10.24], [0.084, 8.443, -8.827], [-4.367, 3.998, -8.74], [-4.25, 8.353, -8.656], [4.108, 8.347, -8.613], [0.282, 4.128, -8.539], [-6.322, 4.103, -7.262], [2.187, 4.154, -7.089], [2.046, 8.451, -7.267], [-2.083, 4.225, -7.387], [-2.061, 8.316, -7.442], [-2.087, 10.35, -5.927], [-6.26, 6.185, -5.857], [2.08, 6.351, -5.876], [-2.088, 2.157, -5.913], [-2.087, 6.295, -5.95], [-4.176, 2.088, -4.326], [-4.176, 6.264, -4.326], [-4.176, 10.439, -4.326], [0.0, 2.088, -4.326], [0.0, 6.264, -4.326], [-4.176, 4.176, -2.748], [-4.176, 8.351, -2.748], [0.0, 0.0, -2.748], [0.0, 4.176, -2.748], [0.0, 8.351, -2.748], [-6.264, 4.176, -1.374], [2.088, 4.176, -1.374], [2.088, 8.351, -1.374], [-2.088, 4.176, -1.374], [-2.088, 8.351, -1.374], [-2.088, 10.439, 0.0], [-6.264, 6.264, 0.0], [2.088, 6.264, 0.0], [-2.088, 2.088, 0.0], [-2.088, 6.264, 0.0], [-4.176, 2.088, 1.579], [-4.176, 6.264, 1.579], [-4.176, 10.439, 1.579], [0.0, 2.088, 1.579], [0.0, 6.264, 1.579], [-4.176, 4.176, 3.158], [-4.176, 8.351, 3.158], [0.0, 0.0, 3.158], [0.0, 4.176, 3.158], [0.0, 8.351, 3.158], [-6.264, 4.176, 4.531], [2.088, 4.176, 4.531], [2.088, 8.351, 4.531], [-2.088, 4.176, 4.531], [-2.088, 8.351, 4.531], [-2.085, 10.435, 5.887], [-6.297, 6.274, 5.903], [2.123, 6.261, 5.881], [-2.083, 2.094, 5.939], [-2.113, 6.26, 5.893], [0.021, 6.236, 7.412], [-4.212, 6.292, 7.482], [-4.151, 10.449, 7.499], [-4.211, 2.088, 7.497], [0.015, 2.036, 7.572], [0.112, 8.288, 8.982], [0.013, 4.205, 9.038], [-4.283, 4.212, 9.034], [-4.075, 8.37, 9.073], [-4.155, 12.455, 9.186], [-2.166, 4.183, 10.256], [-1.904, 8.254, 10.472], [-6.183, 8.482, 10.504], [2.054, 8.321, 10.5], [-6.272, 4.162, 10.661], [-2.587, 2.166, 11.582], [-0.882, 10.395, 11.851], [-2.291, 6.041, 11.842], [-6.47, 6.484, 11.903], [1.74, 6.333, 12.002], [-3.719, 8.975, 12.644], [-0.586, 2.575, 13.417], [-0.339, 5.475, 13.503], [-4.398, 6.172, 13.731], [-6.915, 4.215, 13.811], [2.853, 6.71, 14.441], [-0.969, 9.882, 14.499], [1.781, 3.664, 16.307], [-1.655, 1.015, 16.432], [-0.764, 6.971, 16.456], [-4.022, 4.287, 16.477], [-3.289, 10.158, 16.726], [-6.991, 4.827, 17.331], [-1.128, 3.971, 17.529], [-3.704, 7.247, 17.618], [2.122, 6.468, 17.686], [-0.305, 9.778, 17.702], [0.117, 2.275, 18.695], [-2.397, 5.617, 18.804], [-5.743, 3.16, 18.813], [-4.998, 8.906, 18.869], [0.912, 8.115, 18.902], [-4.501, 11.884, 20.009], [-2.812, 2.7, 20.037], [-5.352, 6.024, 20.0], [0.483, 5.184, 20.046], [-2.016, 8.546, 20.054], [-4.947, 8.955, 21.245], [0.924, 8.117, 21.267], [-5.758, 3.124, 21.214], [0.104, 2.257, 21.155], [-2.435, 5.62, 21.209], [-3.259, 10.22, 22.414], [-1.562, 1.024, 22.41], [-4.096, 4.366, 22.413], [-6.611, 7.686, 22.412], [-0.764, 6.866, 22.423], [-3.683, 7.289, 23.612], [2.17, 6.451, 23.629], [-0.325, 9.802, 23.612], [-7.016, 4.785, 23.607], [-1.173, 3.941, 23.6], [-3.254, 10.224, 24.802], [-1.58, 1.028, 24.81], [-4.089, 4.374, 24.81], [-6.611, 7.697, 24.806], [-0.748, 6.856, 24.806], [-2.01, 8.536, 25.956], [-4.506, 11.888, 26.015], [-2.834, 2.695, 26.01], [-5.353, 6.044, 26.006], [0.481, 5.17, 26.02], [-5.762, 3.135, 27.18], [0.063, 2.28, 27.223], [-2.429, 5.614, 27.202], [-4.93, 8.956, 27.182], [0.931, 8.105, 27.172]]}, "structure_relaxed_in_r2scan": {"lattice_angstrom": [[4.176, 8.351, 0.0], [-8.351, 4.176, 0.0], [-0.235, -0.012, 43.847]], "species": ["Si", "Si", "Si", "Si", "Si", "Si", "Si", "Si", "Si", "Si", "La", "La", "La", "La", "La", "As", "La", "Sb", "Sb", "Sb", "Sb", "Sb", "Ga", "Ga", "Ga", "Ga", "Ga", "As", "As", "As", "As", "As", "Ga", "Ga", "Ga", "Ga", "Ga", "Sb", "Sb", "Sb", "Sb", "Sb", "Ga", "Ga", "Ga", "Ga", "Ga", "As", "As", "As", "As", "As", "Ga", "Ga", "Ga", "Ga", "Ga", "Sb", "Sb", "Sb", "Sb", "Sb", "Ga", "Ga", "Ga", "Ga", "Ga", "As", "As", "As", "As", "As", "Ga", "Ga", "Ga", "Ga", "Ga", "Sb", "Sb", "Sb", "Sb", "Sb", "Ga", "Ga", "Ga", "Ga", "Ga", "As", "As", "As", "As", "As", "Ga", "Ga", "Ga", "Ga", "Ga", "La", "Sb", "Sb", "Sb", "La", "Sb", "Sb", "La", "La", "La", "La", "La", "Si", "Si", "Si", "Si", "Si", "Si", "Si", "Si", "Si", "Si", "La", "La", "La", "La", "La", "Si", "Si", "Si", "Si", "Si", "Si", "Si", "Si", "Si", "Si", "La", "La", "La", "La", "La", "Si", "Si", "Si", "Si", "Si", "Si", "Si", "Si", "Si", "Si", "La", "La", "La", "La", "La"], "cartesian_positions_angstrom": [[-1.774, 8.581, -15.571], [-5.202, 6.076, -15.438], [-4.31, 11.89, -15.406], [-2.578, 2.728, -15.423], [0.747, 5.144, -15.378], [-3.449, 7.334, -14.397], [-0.109, 9.809, -14.342], [2.437, 6.437, -14.176], [-6.881, 4.809, -14.192], [-0.98, 3.956, -14.028], [-0.481, 6.935, -13.291], [-4.022, 4.401, -13.233], [-2.961, 10.173, -13.093], [-1.454, 1.023, -12.987], [-6.326, 7.665, -12.893], [-3.142, 7.26, -12.0], [-1.882, 4.528, -10.574], [-0.165, 10.477, -10.623], [0.044, 2.053, -10.271], [-4.829, 6.152, -10.152], [-4.611, 10.43, -10.217], [0.865, 6.31, -10.318], [0.116, 8.468, -8.847], [-4.335, 3.96, -8.645], [-4.211, 8.295, -8.669], [4.122, 8.354, -8.631], [0.301, 4.138, -8.572], [-6.334, 4.086, -7.227], [2.206, 4.152, -7.105], [2.066, 8.446, -7.263], [-2.056, 4.205, -7.345], [-2.027, 8.313, -7.423], [-2.091, 10.333, -5.918], [-6.262, 6.182, -5.864], [2.082, 6.341, -5.888], [-2.081, 2.153, -5.91], [-2.083, 6.285, -5.953], [-4.176, 2.088, -4.326], [-4.176, 6.264, -4.326], [-4.176, 10.439, -4.326], [0.0, 2.088, -4.326], [0.0, 6.264, -4.326], [-4.176, 4.176, -2.748], [-4.176, 8.351, -2.748], [0.0, 0.0, -2.748], [0.0, 4.176, -2.748], [0.0, 8.351, -2.748], [-6.264, 4.176, -1.374], [2.088, 4.176, -1.374], [2.088, 8.351, -1.374], [-2.088, 4.176, -1.374], [-2.088, 8.351, -1.374], [-2.088, 10.439, 0.0], [-6.264, 6.264, 0.0], [2.088, 6.264, 0.0], [-2.088, 2.088, 0.0], [-2.088, 6.264, 0.0], [-4.176, 2.088, 1.579], [-4.176, 6.264, 1.579], [-4.176, 10.439, 1.579], [0.0, 2.088, 1.579], [0.0, 6.264, 1.579], [-4.176, 4.176, 3.158], [-4.176, 8.351, 3.158], [0.0, 0.0, 3.158], [0.0, 4.176, 3.158], [0.0, 8.351, 3.158], [-6.264, 4.176, 4.531], [2.088, 4.176, 4.531], [2.088, 8.351, 4.531], [-2.088, 4.176, 4.531], [-2.088, 8.351, 4.531], [-2.089, 10.431, 5.888], [-6.292, 6.273, 5.915], [2.127, 6.26, 5.889], [-2.072, 2.091, 5.945], [-2.103, 6.257, 5.901], [0.029, 6.234, 7.419], [-4.2, 6.283, 7.485], [-4.146, 10.44, 7.503], [-4.205, 2.087, 7.478], [0.022, 2.023, 7.58], [0.118, 8.3, 8.982], [0.031, 4.201, 9.046], [-4.29, 4.194, 9.035], [-4.051, 8.356, 9.082], [-4.122, 12.436, 9.208], [-2.158, 4.186, 10.246], [-1.891, 8.265, 10.467], [-6.176, 8.454, 10.51], [2.076, 8.309, 10.48], [-6.232, 4.126, 10.661], [-2.552, 2.159, 11.575], [-0.858, 10.396, 11.798], [-2.36, 6.049, 11.836], [-6.428, 6.458, 11.926], [1.704, 6.337, 11.984], [-3.708, 9.039, 12.622], [-0.6, 2.606, 13.449], [-0.369, 5.463, 13.476], [-4.361, 6.277, 13.827], [-6.867, 4.264, 13.933], [2.868, 6.783, 14.384], [-0.903, 9.884, 14.481], [1.76, 3.672, 16.302], [-1.699, 1.041, 16.4], [-0.783, 6.968, 16.458], [-4.039, 4.304, 16.474], [-3.307, 10.158, 16.69], [-7.024, 4.826, 17.301], [-1.148, 3.966, 17.535], [-3.706, 7.257, 17.643], [2.11, 6.477, 17.688], [-0.352, 9.802, 17.693], [0.111, 2.251, 18.658], [-2.408, 5.621, 18.799], [-5.794, 3.193, 18.781], [-4.998, 8.931, 18.864], [0.894, 8.136, 18.866], [-4.515, 11.903, 19.999], [-2.824, 2.709, 20.017], [-5.379, 6.03, 19.988], [0.465, 5.193, 20.032], [-2.031, 8.554, 20.049], [-4.955, 8.96, 21.24], [0.918, 8.125, 21.237], [-5.764, 3.134, 21.186], [0.071, 2.275, 21.155], [-2.452, 5.63, 21.208], [-3.265, 10.226, 22.404], [-1.578, 1.045, 22.423], [-4.105, 4.362, 22.409], [-6.636, 7.694, 22.422], [-0.777, 6.884, 22.422], [-3.694, 7.292, 23.614], [2.164, 6.46, 23.61], [-0.34, 9.81, 23.594], [-7.024, 4.792, 23.59], [-1.191, 3.946, 23.612], [-3.269, 10.241, 24.774], [-1.597, 1.037, 24.792], [-4.109, 4.379, 24.795], [-6.619, 7.706, 24.808], [-0.745, 6.857, 24.779], [-2.011, 8.553, 25.931], [-4.515, 11.898, 26.013], [-2.853, 2.699, 26.011], [-5.361, 6.044, 26.024], [0.484, 5.197, 26.034], [-5.783, 3.151, 27.18], [0.047, 2.282, 27.236], [-2.428, 5.615, 27.202], [-4.942, 8.982, 27.187], [0.927, 8.108, 27.178]]}}], "notes_on_the_results": {"notes": ["in cells 1 and 2 the two interfaces together are rich in the semiconductor's anions, as the search could choose among a face's endings and add atoms; a real contact with fewer to draw on could have another barrier", "at electron barriers under 0.19 eV the Fermi level is inside r²SCAN's own conduction band, whose electrons may hold the barrier up", "in all of its cells the two crystals have mixed, so the interface isn't abrupt: the barrier there is that of the mixed layer found, and not of the contact's own crystal and face, and the interface energy includes the heat of that reaction, as far as this thin cell and short search let it go", "the search could add or remove atoms at the chemical potentials given, as if from a reservoir, and the interface energy includes what that gained; had the two crystals been their only source, with pure elements left over or the alloy's proportions shifted, the same cells would give 0.58 J/m², or less if those elements reacted in turn", "along (001) this ordered alloy is a stack of pure planes, and the search tried only three of each face's four endings, so which parent compound's layer meets the contact, and a surplus of up to a plane, may come from that limit or from only a slight preference"]}, "run_times": ["structure search with the learned potential PET-MAD, 3 runs (142 to 154 atoms): 485 to 836 s each on 16 vCPUs (AMD EPYC, Intel Xeon).", "r²SCAN relaxation in our DFT code, 2 runs (142 to 154 atoms): 332 to 639 s each on 16 vCPUs (Intel Xeon).", "r²SCAN single point in our DFT code (142 atoms): 278 s on 60 vCPUs (AMD EPYC).", "r²SCAN single point in our DFT code (154 atoms): 148 s on 60 vCPUs (AMD EPYC)."]}